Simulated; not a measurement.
{"formula": "Sc4AlGeN2", "space_group": "P-6m2", "property": "orbital make-up of the electronic states", "method": {"name": "r²SCAN, with Löwdin's projections of the states", "program": "our DFT code", "known_error": "In our tests on 61 crystals, our DFT code and VASP agreed within 0.05 eV on a centre and 1 point on a share nine times in ten, but another choice of orbitals often changes a share by 10 to 60% of itself, and typically moves a centre by 0.1 eV, or by 0.3 for an early metal's d and 0.7 for a metal's p."}, "notes": ["Our DFT code projects the states on free atoms' orbitals, made orthogonal by Löwdin's method, and our own script averages over energy, so counts and shares are approximate.", "A shell's centre is the mean energy of the middle 80% of its filled states, over all its element's atoms, and its marks are the means around their 10% and 90% points. Its count includes its share of the bonds, so a formally empty shell has one too.", "What a shell has below the lowest energy that is counted, as in the 2s bands of N, O and F, is left out, so its count can be short.", "Energies are from the Fermi level, and states are counted down to −12 eV, or −17 for Ge 4s. A shell may have gaps between its marks, so its centre is a mean and needn't be a level. Weight in a distant band can pull a mark far out, and the centre too.", "Densities of states are of both spins, and are converged to about 5%, except beside narrow peaks and in dips. Those at the Fermi level are averaged over about 0.1 eV, so beside a steep edge they take in its tail.", "The rest of the states lies in shells that aren't named, such as most elements' outer s, or in no orbital, as between the atoms. Most metals' empty p shells aren't projected on, so their neighbours' counts and shares take in part of that weight.", "The d shell of Sc is wide enough to take in part of the neighbours' states, so its weight in the filled states and at the Fermi level can be too high."], "values": {"filled_shells": {"Sc 3d": {"electrons_per_atom": 1.7, "centre_eV": -2.54, "lower_mark_eV": -5.2, "upper_mark_eV": -0.2}, "Al 3p": {"electrons_per_atom": 2.4, "centre_eV": -1.98, "lower_mark_eV": -5.5, "upper_mark_eV": -0.5}, "Ge 4s": {"electrons_per_atom": 1.5, "centre_eV": -8.43, "lower_mark_eV": -10.4, "upper_mark_eV": -4.9}, "Ge 4p": {"electrons_per_atom": 3.0, "centre_eV": -2.59, "lower_mark_eV": -6.0, "upper_mark_eV": -1.1}, "N 2p": {"electrons_per_atom": 4.2, "centre_eV": -4.13, "lower_mark_eV": -5.1, "upper_mark_eV": -3.3}}, "states_at_the_fermi_level_per_eV_per_atom": 0.43, "mean_states_per_eV_per_atom_in_ranges_from_the_fermi_level": {"−1.5 to 0 eV": 0.38, "−0.3 to 0 eV": 0.45, "0 to 0.3 eV": 0.35, "0 to 1.5 eV": 0.4}, "shares_at_the_fermi_level_percent": {"Sc 3d": 78, "Al 3p": 10, "Ge 4p": 5, "N 2p": 1, "the rest": 6}, "states_at_the_fermi_level_per_eV_per_atom_of_its_element": {"Sc 3d": 0.66, "Al 3p": 0.32, "Ge 4s": 0.012, "Ge 4p": 0.18, "N 2p": 0.022}}, "structure": {"cell": {"a": 3.221, "c": 14.007}, "sites": [["Sc", "2g", 0, 0, 0.3447], ["Sc", "2h", "1/3", "2/3", 0.1703], ["Al", "1a", 0, 0, 0], ["Ge", "1d", "1/3", "2/3", 0.5], ["N", "2i", "2/3", "1/3", 0.2583]], "relaxed_in": "r²SCAN", "starting_structure": "a calculated one from the Open Quantum Materials Database"}, "ground_state": {"method": "r²SCAN", "program": "our DFT code", "energy_above_hull_meV_per_atom": 141, "magnetic_order": "none"}, "notes_on_the_results": {"notes": ["Within 1.5 eV of the Fermi level the density of states, per eV and atom and averaged over about 0.1 eV, is highest (0.54) at the upper end of that range. Within 1.5 eV of the Fermi level it is lowest (0.19) at −1.30 eV."]}, "run_times": {"this_property": ["Our DFT code, r²SCAN single point with density of states (8 atoms, 507 k-points, 2,645-point k-mesh for the density of states): 35 s on 4 vCPUs (AMD EPYC)."]}}